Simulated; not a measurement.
{"material": "amorphous Ta₁O₁.₈₂N₀.₄₅ on Ga₂AsP", "family": "amorphous insulators on silicon, germanium and other cubic channels", "design": {"channel": "Ga2AsP", "host": "Ta", "guest": null, "share": 0.1, "nitrogen": 0.2}, "what": "one periodic stack of amorphous Ta₁O₁.₈₂N₀.₄₅ and Ga₂AsP(001), with two interfaces", "formula": "Ga48Ta37As20N19O76P20", "method": "A stack is periodic, with two abrupt interfaces on Ga₂AsP(001), and has no native oxide, interlayer, hydrogen or fixed charge. Both of the channel's faces end in Ga. The insulator has just enough extra anions to take the electrons of the faces' cut bonds. The channel is an unstrained, ordered cell of eight atoms, and not a random alloy. The insulator was melted and quenched between the faces by the learned potential PET-MAD, with every mass set to 25 u, under restraints that keep the channel whole, its back bonds free of anions, the anions apart and the film unpolarised. Then r²SCAN relaxed it for up to about eight steps at one k-point, with the channel's inner planes held, and lined up the two sides by the potentials at their atoms. The insulator's edges are medians over 6 cells of the glass alone, which PET-MAD quenched and r²SCAN relaxed. They are from PBE0 with 1/ε∞ of exact exchange, in one snapshot of PET-MAD's zero-point and 300 K vibrations. The channel's edges are HSE06's at r²SCAN's lattice, with the valence edge raised as spin–orbit coupling raises r²SCAN's. The code is our DFT code, but for the channel's lattice and spin–orbit shift and the glass's ε∞, which are VASP's.", "check_against_measurements": {"summary": "This method failed its check, against internal photoemission from one group on 12 channels and photoemission from seven groups on silicon. Between channels, a change in the insulator's conduction edge over the channel's valence edge was 0.68 eV off (root mean square), where 0.5 was allowed and predicting no change gives 0.70. A change of insulator was 0.69 eV off for electrons, against 0.64, and 0.87 for holes, against 0.92. Without silica, both were about twice as far off as predicting no change. Against internal photoemission, the conduction edges of insulators other than silica lay 0.5 eV too low on silicon, on average, and 0.5 eV too high on germanium. Barriers for holes were 0.7 eV too high on average, and Al₂O₃'s and HfO₂'s on silicon 0.9 to 2.3 eV too high. Nine of the alloy channels weren't compared, SiGe among them. The channel's gap, which the barrier for electrons subtracts, is unchecked, as are the density, the permittivity and the bonds.", "properties": {}}, "caveats": ["The potential feels no long-range field, and it sets where the ions near the interface end up, and so the interface's dipole. Melting eight pairs again in r²SCAN moved their mean barriers by up to 0.7 eV, and the standard errors leave that out.", "A stack has a gap if r²SCAN gives it over 0.3 eV at its one k-point. The others are averaged in, and the mean is unsound if they are the majority.", "By our own rule, a cell is partly crystallised if its cations' strongest Bragg peak is over half a perfect crystal's. Glassy ones have 0.15 to 0.4 of it, and some lie between.", "The hybrid's gaps of these glasses can miss those of real films by about 2 eV either way. Silica's is 9.9 eV against a measured 8.9 (Afanas'ev and Stesmans, 2000)."], "this_stack": {"electron_barrier_ev": 0.77, "hole_barrier_ev": 1.591, "r2scan_gap_at_one_k_point_ev": 2.011}, "mean_of_all_stacks": {"electron_barrier_ev": 0.449, "hole_barrier_ev": 1.912, "percent_with_a_gap": 100.0}, "partly_crystallised": false, "strongest_bragg_peak_of_the_cations": 0.222, "mean_atom_of_the_channel_faces": {"bonds_to_insulator_anions": 1.875, "bonds_to_insulator_cations": 0.062, "bonds_along_the_face": 0.0, "share_with_under_four_bonds": 0.125}, "largest_force_left_ev_angstrom": 0.571, "quench_ps": 13.8, "structure_from_learned_potential": {"lattice_angstrom": [[11.115, 0.0, 0.0], [0.0, 11.115, 0.0], [0.0, 0.0, 32.009]], "sites_fractional": [["Ga", 0.9766, 0.9614, 0.4227], ["Ga", 0.2627, 0.2722, 0.4372], ["Ga", 0.0329, 0.5323, 0.4221], ["Ga", 0.241, 0.7203, 0.4424], ["Ga", 0.5004, 0.0134, 0.425], ["Ga", 0.7134, 0.2211, 0.4354], ["Ga", 0.5007, 0.4515, 0.4391], ["Ga", 0.76, 0.7894, 0.4362], ["P", 0.1337, 0.3779, 0.3896], ["As", 0.3604, 0.1335, 0.3875], ["P", 0.1375, 0.863, 0.3931], ["As", 0.3874, 0.6145, 0.3983], ["P", 0.6258, 0.3617, 0.3894], ["As", 0.8738, 0.1276, 0.3922], ["P", 0.627, 0.8828, 0.3887], ["As", 0.8615, 0.629, 0.3935], ["Ga", 0.0061, 0.2514, 0.3477], ["Ga", 0.2418, 0.9968, 0.347], ["Ga", 0.0028, 0.7466, 0.3482], ["Ga", 0.2545, 0.5069, 0.3478], ["Ga", 0.5007, 0.2472, 0.3457], ["Ga", 0.7484, 0.0045, 0.3458], ["Ga", 0.5044, 0.7471, 0.3494], ["Ga", 0.7446, 0.4978, 0.3479], ["P", 0.125, 0.125, 0.3038], ["As", 0.375, 0.375, 0.3038], ["P", 0.125, 0.625, 0.3038], ["As", 0.375, 0.875, 0.3038], ["P", 0.625, 0.125, 0.3038], ["As", 0.875, 0.375, 0.3038], ["P", 0.625, 0.625, 0.3038], ["As", 0.875, 0.875, 0.3038], ["Ga", 0.0044, 0.0, 0.2604], ["Ga", 0.2456, 0.25, 0.2604], ["Ga", 0.0044, 0.5, 0.2604], ["Ga", 0.2456, 0.75, 0.2604], ["Ga", 0.5044, 0.0, 0.2604], ["Ga", 0.7456, 0.25, 0.2604], ["Ga", 0.5044, 0.5, 0.2604], ["Ga", 0.7456, 0.75, 0.2604], ["P", 0.125, 0.375, 0.217], ["As", 0.375, 0.125, 0.217], ["P", 0.125, 0.875, 0.217], ["As", 0.375, 0.625, 0.217], ["P", 0.625, 0.375, 0.217], ["As", 0.875, 0.125, 0.217], ["P", 0.625, 0.875, 0.217], ["As", 0.875, 0.625, 0.217], ["Ga", 0.0044, 0.25, 0.1736], ["Ga", 0.2456, 0.0, 0.1736], ["Ga", 0.0044, 0.75, 0.1736], ["Ga", 0.2456, 0.5, 0.1736], ["Ga", 0.5044, 0.25, 0.1736], ["Ga", 0.7456, 0.0, 0.1736], ["Ga", 0.5044, 0.75, 0.1736], ["Ga", 0.7456, 0.5, 0.1736], ["P", 0.125, 0.125, 0.1302], ["As", 0.375, 0.375, 0.1302], ["P", 0.125, 0.625, 0.1302], ["As", 0.375, 0.875, 0.1302], ["P", 0.625, 0.125, 0.1302], ["As", 0.875, 0.375, 0.1302], ["P", 0.625, 0.625, 0.1302], ["As", 0.875, 0.875, 0.1302], ["Ga", 0.0008, 0.0097, 0.0842], ["Ga", 0.2466, 0.2433, 0.0879], ["Ga", 0.0056, 0.5046, 0.0851], ["Ga", 0.2371, 0.7554, 0.0869], ["Ga", 0.508, 0.0009, 0.0848], ["Ga", 0.7496, 0.2459, 0.086], ["Ga", 0.5036, 0.5078, 0.0878], ["Ga", 0.7434, 0.7503, 0.0837], ["P", 0.1301, 0.3698, 0.046], ["As", 0.3794, 0.1291, 0.0434], ["P", 0.1239, 0.886, 0.0421], ["As", 0.3699, 0.6342, 0.045], ["P", 0.6356, 0.3865, 0.0492], ["As", 0.8742, 0.1304, 0.0349], ["P", 0.6221, 0.8739, 0.0366], ["As", 0.8806, 0.6373, 0.0382], ["Ga", 0.9982, 0.2847, 0.9948], ["Ga", 0.2751, 0.9789, 0.9994], ["Ga", 0.9792, 0.7992, 0.9955], ["Ga", 0.2706, 0.4791, 0.0053], ["Ga", 0.4921, 0.2894, 0.0082], ["Ga", 0.7499, 0.991, 0.99], ["Ga", 0.4691, 0.7674, 0.995], ["Ga", 0.7743, 0.4783, 0.0008], ["O", 0.6084, 0.563, 0.8032], ["O", 0.2084, 0.5536, 0.8083], ["O", 0.4995, 0.8696, 0.8723], ["Ta", 0.812, 0.9231, 0.6778], ["O", 0.8214, 0.5234, 0.6692], ["Ta", 0.3997, 0.7578, 0.8957], ["N", 0.7376, 0.0279, 0.5406], ["O", 0.3947, 0.6424, 0.8555], ["O", 0.7205, 0.8748, 0.6314], ["O", 0.4909, 0.4492, 0.8791], ["Ta", 0.3388, 0.9331, 0.5152], ["O", 0.8299, 0.2742, 0.5834], ["N", 0.3447, 0.3528, 0.8133], ["O", 0.9488, 0.3709, 0.8785], ["O", 0.9271, 0.7967, 0.6875], ["O", 0.4523, 0.5936, 0.5344], ["O", 0.0785, 0.751, 0.954], ["O", 0.4986, 0.0733, 0.787], ["N", 0.9007, 0.2695, 0.6746], ["Ta", 0.9605, 0.6402, 0.6675], ["Ta", 0.0843, 0.4562, 0.9195], ["O", 0.2084, 0.9483, 0.6498], ["Ta", 0.3081, 0.4775, 0.8487], ["Ta", 0.8424, 0.3746, 0.6336], ["O", 0.7263, 0.8388, 0.7252], ["O", 0.4121, 0.2648, 0.7221], ["O", 0.684, 0.3519, 0.7179], ["O", 0.2552, 0.1468, 0.7738], ["Ta", 0.0899, 0.1541, 0.7669], ["Ta", 0.2463, 0.1978, 0.9224], ["O", 0.9771, 0.1399, 0.5249], ["O", 0.5619, 0.3054, 0.7987], ["O", 0.6168, 0.6257, 0.6412], ["O", 0.787, 0.2585, 0.4838], ["N", 0.0735, 0.3456, 0.7652], ["Ta", 0.0964, 0.7361, 0.8974], ["O", 0.4088, 0.3241, 0.4637], ["N", 0.6755, 0.4976, 0.9519], ["O", 0.2286, 0.5353, 0.7229], ["O", 0.1901, 0.5825, 0.892], ["O", 0.5303, 0.098, 0.867], ["Ta", 0.8159, 0.177, 0.534], ["N", 0.4087, 0.4132, 0.9765], ["N", 0.4271, 0.2447, 0.6242], ["O", 0.0177, 0.9024, 0.8898], ["N", 0.894, 0.3912, 0.9659], ["O", 0.883, 0.8777, 0.4561], ["Ta", 0.6172, 0.6296, 0.5189], ["Ta", 0.4777, 0.1935, 0.5094], ["O", 0.0259, 0.7233, 0.8418], ["O", 0.3244, 0.2112, 0.5332], ["O", 0.9679, 0.515, 0.8103], ["O", 0.1533, 0.2303, 0.4765], ["O", 0.1206, 0.3347, 0.5594], ["Ta", 0.5847, 0.2516, 0.6042], ["N", 0.6968, 0.023, 0.9334], ["O", 0.9392, 0.0093, 0.6502], ["O", 0.8138, 0.7775, 0.882], ["Ta", 0.1335, 0.4671, 0.5941], ["O", 0.346, 0.7518, 0.6845], ["O", 0.6028, 0.5041, 0.4795], ["Ta", 0.1006, 0.0788, 0.651], ["Ta", 0.874, 0.6534, 0.8495], ["N", 0.9004, 0.0953, 0.8803], ["Ta", 0.3417, 0.3102, 0.6672], ["N", 0.1775, 0.5822, 0.5537], ["O", 0.2439, 0.8211, 0.8905], ["O", 0.3718, 0.8779, 0.9689], ["O", 0.8807, 0.7004, 0.6153], ["O", 0.222, 0.3676, 0.8896], ["O", 0.2086, 0.0868, 0.9629], ["Ta", 0.5944, 0.1629, 0.9187], ["O", 0.4744, 0.9207, 0.6252], ["O", 0.2973, 0.7621, 0.4977], ["O", 0.2041, 0.2097, 0.6685], ["Ta", 0.3376, 0.8427, 0.634], ["O", 0.7791, 0.3632, 0.813], ["Ta", 0.5686, 0.9722, 0.8298], ["Ta", 0.0999, 0.5104, 0.7639], ["O", 0.1019, 0.2865, 0.9462], ["N", 0.588, 0.2677, 0.5434], ["O", 0.1154, 0.1188, 0.5948], ["O", 0.8947, 0.2111, 0.7687], ["O", 0.8076, 0.7031, 0.7972], ["N", 0.2505, 0.4401, 0.6366], ["O", 0.0629, 0.0898, 0.7146], ["Ta", 0.827, 0.9512, 0.8996], ["O", 0.0445, 0.0097, 0.7993], ["O", 0.3899, 0.942, 0.4596], ["O", 0.2028, 0.0985, 0.8784], ["N", 0.4728, 0.6704, 0.943], ["O", 0.7551, 0.0719, 0.7042], ["O", 0.7272, 0.5765, 0.5597], ["Ta", 0.314, 0.6725, 0.5533], ["O", 0.1465, 0.5143, 0.9682], ["O", 0.1231, 0.6161, 0.4566], ["O", 0.6684, 0.7384, 0.479], ["O", 0.7279, 0.9645, 0.8447], ["Ta", 0.6154, 0.491, 0.6829], ["N", 0.4794, 0.0213, 0.5364], ["Ta", 0.6698, 0.7276, 0.765], ["O", 0.7567, 0.5269, 0.8691], ["Ta", 0.5108, 0.5008, 0.9377], ["O", 0.5968, 0.2069, 0.9754], ["O", 0.1237, 0.6372, 0.6508], ["O", 0.4119, 0.1995, 0.9244], ["Ta", 0.7147, 0.7029, 0.6037], ["O", 0.9738, 0.4777, 0.6144], ["O", 0.3505, 0.6705, 0.6134], ["Ta", 0.3011, 0.5825, 0.6729], ["Ta", 0.8007, 0.2289, 0.7195], ["O", 0.2993, 0.8469, 0.5705], ["O", 0.5779, 0.1329, 0.4583], ["O", 0.561, 0.8276, 0.792], ["Ta", 0.0469, 0.0489, 0.857], ["O", 0.9675, 0.5877, 0.9041], ["N", 0.6875, 0.2939, 0.8945], ["O", 0.6398, 0.0972, 0.615], ["O", 0.6317, 0.6115, 0.7248], ["Ta", 0.4148, 0.2261, 0.7785], ["Ta", 0.7962, 0.4101, 0.9142], ["Ta", 0.6265, 0.4257, 0.8324], ["O", 0.8729, 0.8953, 0.9637], ["N", 0.6159, 0.7855, 0.5614], ["Ta", 0.9449, 0.3429, 0.8163], ["O", 0.9949, 0.5868, 0.7239], ["Ta", 0.6142, 0.9619, 0.5739], ["Ta", 0.1456, 0.1805, 0.5333], ["N", 0.444, 0.479, 0.6812], ["O", 0.1971, 0.0148, 0.5161], ["O", 0.0586, 0.2155, 0.8296], ["N", 0.6644, 0.3789, 0.6346]]}, "structure_after_r2scan": {"lattice_angstrom": [[11.115, 0.0, 0.0], [0.0, 11.115, 0.0], [0.0, 0.0, 32.009]], "sites_fractional": [["Ga", 0.9765, 0.961, 0.4249], ["Ga", 0.2603, 0.2708, 0.4385], ["Ga", 0.0299, 0.5302, 0.4233], ["Ga", 0.2374, 0.7199, 0.4423], ["Ga", 0.4986, 0.0115, 0.4257], ["Ga", 0.7117, 0.2187, 0.4363], ["Ga", 0.498, 0.4473, 0.44], ["Ga", 0.76, 0.7869, 0.4365], ["P", 0.1323, 0.377, 0.3905], ["As", 0.3601, 0.1336, 0.3881], ["P", 0.136, 0.8635, 0.3934], ["As", 0.386, 0.6124, 0.3993], ["P", 0.6246, 0.3602, 0.3899], ["As", 0.8727, 0.126, 0.3931], ["P", 0.626, 0.8817, 0.3894], ["As", 0.8609, 0.6278, 0.3934], ["Ga", 0.0053, 0.2503, 0.3481], ["Ga", 0.2415, 0.9969, 0.3472], ["Ga", 0.0027, 0.7463, 0.3485], ["Ga", 0.2532, 0.506, 0.3483], ["Ga", 0.5003, 0.2465, 0.3458], ["Ga", 0.7474, 0.0034, 0.3462], ["Ga", 0.5036, 0.7457, 0.3497], ["Ga", 0.743, 0.4966, 0.348], ["P", 0.125, 0.125, 0.3038], ["As", 0.375, 0.375, 0.3038], ["P", 0.125, 0.625, 0.3038], ["As", 0.375, 0.875, 0.3038], ["P", 0.625, 0.125, 0.3038], ["As", 0.875, 0.375, 0.3038], ["P", 0.625, 0.625, 0.3038], ["As", 0.875, 0.875, 0.3038], ["Ga", 0.0044, 0.0, 0.2604], ["Ga", 0.2456, 0.25, 0.2604], ["Ga", 0.0044, 0.5, 0.2604], ["Ga", 0.2456, 0.75, 0.2604], ["Ga", 0.5044, 0.0, 0.2604], ["Ga", 0.7456, 0.25, 0.2604], ["Ga", 0.5044, 0.5, 0.2604], ["Ga", 0.7456, 0.75, 0.2604], ["P", 0.125, 0.375, 0.217], ["As", 0.375, 0.125, 0.217], ["P", 0.125, 0.875, 0.217], ["As", 0.375, 0.625, 0.217], ["P", 0.625, 0.375, 0.217], ["As", 0.875, 0.125, 0.217], ["P", 0.625, 0.875, 0.217], ["As", 0.875, 0.625, 0.217], ["Ga", 0.0044, 0.25, 0.1736], ["Ga", 0.2456, 0.0, 0.1736], ["Ga", 0.0044, 0.75, 0.1736], ["Ga", 0.2456, 0.5, 0.1736], ["Ga", 0.5044, 0.25, 0.1736], ["Ga", 0.7456, 0.0, 0.1736], ["Ga", 0.5044, 0.75, 0.1736], ["Ga", 0.7456, 0.5, 0.1736], ["P", 0.125, 0.125, 0.1302], ["As", 0.375, 0.375, 0.1302], ["P", 0.125, 0.625, 0.1302], ["As", 0.375, 0.875, 0.1302], ["P", 0.625, 0.125, 0.1302], ["As", 0.875, 0.375, 0.1302], ["P", 0.625, 0.625, 0.1302], ["As", 0.875, 0.875, 0.1302], ["Ga", 0.0012, 0.0077, 0.0841], ["Ga", 0.2458, 0.2427, 0.0873], ["Ga", 0.0053, 0.5041, 0.0846], ["Ga", 0.237, 0.753, 0.0876], ["Ga", 0.5065, 0.0041, 0.086], ["Ga", 0.7486, 0.2453, 0.0854], ["Ga", 0.5047, 0.5057, 0.0875], ["Ga", 0.7453, 0.7473, 0.0846], ["P", 0.1267, 0.367, 0.0451], ["As", 0.379, 0.1281, 0.0421], ["P", 0.1218, 0.8781, 0.0422], ["As", 0.3648, 0.6285, 0.0458], ["P", 0.6346, 0.3843, 0.0475], ["As", 0.8725, 0.1259, 0.0347], ["P", 0.6251, 0.8782, 0.0407], ["As", 0.8759, 0.631, 0.0372], ["Ga", 0.9936, 0.2776, 0.9942], ["Ga", 0.2714, 0.9726, 0.0007], ["Ga", 0.9775, 0.789, 0.995], ["Ga", 0.2678, 0.4742, 0.0036], ["Ga", 0.4921, 0.2892, 0.0047], ["Ga", 0.748, 0.9841, 0.9904], ["Ga", 0.4798, 0.7668, 0.0037], ["Ga", 0.7731, 0.4719, 0.9972], ["O", 0.5884, 0.5254, 0.8027], ["O", 0.2368, 0.5223, 0.8089], ["O", 0.4928, 0.8413, 0.8755], ["Ta", 0.8186, 0.9019, 0.6819], ["O", 0.8193, 0.5017, 0.6721], ["Ta", 0.4012, 0.7635, 0.9139], ["N", 0.7394, 0.0199, 0.5379], ["O", 0.395, 0.6052, 0.8898], ["O", 0.7322, 0.8519, 0.6359], ["O", 0.4995, 0.4257, 0.8809], ["Ta", 0.3338, 0.9272, 0.5152], ["O", 0.8323, 0.2565, 0.5853], ["N", 0.3974, 0.336, 0.8191], ["O", 0.942, 0.3527, 0.8782], ["O", 0.9275, 0.7674, 0.689], ["O", 0.4517, 0.5907, 0.5337], ["O", 0.0711, 0.7344, 0.953], ["O", 0.4916, 0.0411, 0.7879], ["N", 0.8906, 0.2442, 0.6787], ["Ta", 0.9622, 0.6109, 0.669], ["Ta", 0.0755, 0.439, 0.9181], ["O", 0.2197, 0.9427, 0.6505], ["Ta", 0.3238, 0.4549, 0.854], ["Ta", 0.8428, 0.351, 0.6367], ["O", 0.7316, 0.8199, 0.7301], ["O", 0.4064, 0.2452, 0.7233], ["O", 0.6777, 0.3384, 0.7175], ["O", 0.2605, 0.1362, 0.7819], ["Ta", 0.0981, 0.139, 0.7692], ["Ta", 0.239, 0.1786, 0.9224], ["O", 0.9778, 0.1316, 0.5242], ["O", 0.593, 0.2517, 0.789], ["O", 0.6206, 0.6084, 0.6405], ["O", 0.786, 0.2553, 0.4848], ["N", 0.0855, 0.3272, 0.7662], ["Ta", 0.0909, 0.7179, 0.8961], ["O", 0.4064, 0.3208, 0.4655], ["N", 0.6702, 0.4787, 0.9493], ["O", 0.2348, 0.5222, 0.7229], ["O", 0.1706, 0.5574, 0.8856], ["O", 0.5131, 0.0715, 0.8692], ["Ta", 0.8176, 0.1691, 0.5338], ["N", 0.4086, 0.4161, 0.9747], ["N", 0.4315, 0.2149, 0.6276], ["O", 0.0121, 0.8836, 0.889], ["N", 0.8928, 0.3823, 0.9634], ["O", 0.8822, 0.8746, 0.4569], ["Ta", 0.6174, 0.6231, 0.5186], ["Ta", 0.4753, 0.1888, 0.5104], ["O", 0.0141, 0.7065, 0.8415], ["O", 0.3229, 0.2011, 0.5355], ["O", 0.9782, 0.4953, 0.8108], ["O", 0.1527, 0.2286, 0.4784], ["O", 0.1194, 0.3272, 0.5625], ["Ta", 0.5858, 0.2322, 0.6057], ["N", 0.6881, 0.0057, 0.9345], ["O", 0.9478, 0.9899, 0.6564], ["O", 0.8039, 0.7576, 0.8836], ["Ta", 0.1376, 0.4611, 0.5973], ["O", 0.3529, 0.7374, 0.6842], ["O", 0.6029, 0.4954, 0.4801], ["Ta", 0.1053, 0.0671, 0.652], ["Ta", 0.8638, 0.6328, 0.852], ["N", 0.894, 0.0764, 0.8819], ["Ta", 0.345, 0.2955, 0.6673], ["N", 0.1742, 0.5766, 0.5557], ["O", 0.2425, 0.7938, 0.8941], ["O", 0.3705, 0.8649, 0.9696], ["O", 0.8851, 0.6731, 0.6158], ["O", 0.2253, 0.3468, 0.8891], ["O", 0.1963, 0.0736, 0.9647], ["Ta", 0.5862, 0.1441, 0.9184], ["O", 0.4853, 0.9074, 0.6253], ["O", 0.2938, 0.758, 0.498], ["O", 0.198, 0.2097, 0.6667], ["Ta", 0.3465, 0.8341, 0.6342], ["O", 0.776, 0.3517, 0.8131], ["Ta", 0.5588, 0.946, 0.832], ["Ta", 0.1116, 0.4901, 0.7661], ["O", 0.0982, 0.2725, 0.9456], ["N", 0.5831, 0.2604, 0.5453], ["O", 0.1125, 0.1061, 0.5954], ["O", 0.8988, 0.1978, 0.7688], ["O", 0.7958, 0.6682, 0.7988], ["N", 0.2684, 0.4283, 0.6332], ["O", 0.0852, 0.0769, 0.7164], ["Ta", 0.8205, 0.9339, 0.9004], ["O", 0.0437, 0.9935, 0.8], ["O", 0.3841, 0.9431, 0.4596], ["O", 0.1987, 0.0742, 0.8796], ["N", 0.5061, 0.6776, 0.955], ["O", 0.7519, 0.0502, 0.7077], ["O", 0.7276, 0.5676, 0.5586], ["Ta", 0.3119, 0.666, 0.5535], ["O", 0.1455, 0.5025, 0.9648], ["O", 0.1181, 0.6188, 0.4568], ["O", 0.665, 0.731, 0.4778], ["O", 0.7187, 0.9453, 0.8466], ["Ta", 0.6149, 0.4742, 0.6826], ["N", 0.4777, 0.0122, 0.5363], ["Ta", 0.6639, 0.7071, 0.7658], ["O", 0.7448, 0.5049, 0.8681], ["Ta", 0.5068, 0.5103, 0.9362], ["O", 0.5957, 0.1983, 0.9739], ["O", 0.1284, 0.6105, 0.6501], ["O", 0.4034, 0.1791, 0.9281], ["Ta", 0.7205, 0.6888, 0.6044], ["O", 0.9816, 0.452, 0.6232], ["O", 0.3521, 0.6624, 0.6131], ["Ta", 0.3056, 0.5713, 0.6729], ["Ta", 0.7881, 0.2092, 0.7235], ["O", 0.3042, 0.8401, 0.5711], ["O", 0.5766, 0.1297, 0.4594], ["O", 0.5537, 0.8001, 0.7952], ["Ta", 0.0412, 0.0324, 0.8574], ["O", 0.9567, 0.572, 0.9048], ["N", 0.6813, 0.2667, 0.8908], ["O", 0.6477, 0.079, 0.6144], ["O", 0.6247, 0.5957, 0.7247], ["Ta", 0.4281, 0.2025, 0.779], ["Ta", 0.7852, 0.387, 0.9108], ["Ta", 0.6023, 0.3848, 0.829], ["O", 0.8698, 0.8868, 0.9644], ["N", 0.624, 0.7785, 0.5623], ["Ta", 0.9393, 0.3273, 0.8155], ["O", 0.0037, 0.5563, 0.7239], ["Ta", 0.6143, 0.954, 0.571], ["Ta", 0.1445, 0.1754, 0.535], ["N", 0.4445, 0.4605, 0.6822], ["O", 0.1919, 0.008, 0.5172], ["O", 0.0517, 0.1991, 0.8316], ["N", 0.6654, 0.361, 0.6346]]}, "definitions": "The barrier for holes is the channel's valence edge less the insulator's, and that for electrons is the insulator's conduction edge less the channel's. By our own rule, the glass's valence edge passes over one filled level for every 20 anions, which in oxides usually puts it 0.2 to 0.7 eV under the highest, and with nitrogen can put it further. Its conduction edge passes over up to as many empty levels that are spread over fewer than ten atoms.", "run_times": ["r²SCAN and HSE06 on the channel's crystal in our DFT code (8 atoms): 49 s on 16 vCPUs (AMD EPYC).", "melt, quench and vibrations of the glass with PET-MAD, 6 runs (98 atoms): 875 to 1,927 s each on 4 vCPUs (AMD EPYC, Intel Xeon).", "r²SCAN relaxation of the glass in our DFT code, 6 runs (98 atoms): 231 to 606 s each on 16 vCPUs (AMD EPYC, Intel Xeon).", "levels of the glass in our DFT code, once with HSE06 and twice with dielectric-dependent PBE0, 6 runs (98 atoms): 158 to 317 s each on 16 vCPUs (AMD EPYC).", "melt and quench of the insulator on the channel with PET-MAD, 10 runs (220 atoms): 683 to 1,591 s each on 16 vCPUs (AMD EPYC, Intel Xeon).", "r²SCAN relaxation of the stack in our DFT code, 10 runs (220 atoms): 181 to 378 s each on 16 vCPUs (AMD EPYC, Intel Xeon)."]}